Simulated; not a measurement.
{"formula": "NiCu2", "space_group": "Cm", "property": "plasma frequency and Fermi velocity", "method": {"name": "r²SCAN", "program": "The DFT code and BoltzTraP2 26.3.1", "known_error": "In our tests on 28 metals, its plasma frequencies missed the measured ones by 13% in the median and were mostly too high, most of all in the magnets Fe and FeSn, at 1.7 and 2.6 times the measured."}, "notes": ["BoltzTraP2 interpolated the bands from 845 irreducible k-points. The sums over the Fermi surface are at 300 K, without spin–orbit coupling. The plasma frequency is Drude's, unscreened. All electrons are taken to have one mean free path λ, which isn't calculated. Correlations that make electrons heavier are left out.", "These are the figures of the magnetic order that is given, and can change much with that order."], "caution": "The crystal's structure or ground state is in some doubt; see the notes after the results.", "structure": {"cell": {"a": 9.303, "b": 2.489, "c": 5.963, "beta": 106.02}, "sites": [["Ni", "2a", 0, 0, 0], ["Ni", "2a", 0.3386, 0, 0.6753], ["Cu", "2a", 0.0584, 0, 0.6164], ["Cu", "2a", 0.3925, 0, 0.2818], ["Cu", "2a", 0.6697, 0, 0.3375], ["Cu", "2a", 0.7239, 0, 0.9476]], "relaxed_in": "r²SCAN", "starting_structure": "a calculated one from the Alexandria database"}, "values": {"plasma_frequency_eV": 5.54, "rms_fermi_velocity_1e5_m_per_s": 4.91, "resistivity_times_mean_free_path_1e-16_ohm_m2": 8.57, "lowest_plasma_frequency_eV": 5.09, "highest_plasma_frequency_eV": 6.09, "resistivity_times_mean_free_path_along_best_axis_1e-16_ohm_m2": 6.63, "resistivity_times_mean_free_path_along_worst_axis_1e-16_ohm_m2": 10.9, "spin_polarisation_of_current_percent": 28}, "ground_state": {"method": "r²SCAN", "program": "dft", "energy_above_hull_meV_per_atom": 42, "magnetic_order": "ferromagnetic", "kind_of_order_is_decided_in_this_method": false}, "notes_on_the_results": {"notes": ["The plasma frequency is 6.09 eV along b, 5.40 at 18° from the normal to the bc plane and 5.09 at 18° from c, with a root mean square of 5.54.", "The resistivity times λ is 6.63 × 10⁻¹⁶ Ω m² along b, 9.30 at 7° from [101] and 10.9 at 19° from [10−1], with a harmonic mean of 8.57.", "The mean plasma frequency is 4.44 eV for the majority spin and 3.32 eV for the minority spin, which add in squares. In these sums the two spins have 0.21 and 0.33 states per eV and atom, with root-mean-square velocities of 6.29 and 3.77 × 10⁵ m/s. With one relaxation time, the current's spin polarisation is 28%, in favour of the majority spin.", "The remaining notes are on the crystal's structure and ground state.", "Another structure of this formula, one from Alexandria in space group P-3m1, lies 21 meV per atom below the crystal.", "The magnetic order is undecided, since the lowest states are too close to rank with confidence. DFT often gives a metal weak moments that the real one lacks, so this one's may not be real."]}, "run_times": {"this_property": ["r²SCAN single point with band energies, 4 runs (6 atoms, 1,600 k-points, spin-polarised): from 30 s (bands at 422 k-points) to 1.8 min (bands at 320 k-points) on 16 vCPUs, summing to 3.5 min.", "BoltzTraP2, band interpolation and Boltzmann transport, 2 runs (6 atoms, 13 bands): 24 s (845 irreducible k-points) and 25 s (314 irreducible k-points) on 4 vCPUs (AMD EPYC).", "Together these used 60 vCPU-minutes."]}}